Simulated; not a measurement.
{"formula": "RbLaSe2", "space_group": "R-3m", "property": "lattice thermal conductivity", "of": {"temperature_K": 300}, "method": {"name": "the phonons' Boltzmann equation with three-phonon, four-phonon and isotope scattering, and wave-like tunnelling between branches, on forces from r²SCAN+rVV10", "program": "The DFT code, phono3py 4.13 and FourPhonon 1.3, with our own scripts for the force constants", "known_error": "In our test of r²SCAN near 300 K on 44 crystals that are bonded in three dimensions, it lay typically 13% above single crystals' measured values and 50% above polycrystals', and one in ten was off by a factor of 2."}, "notes": ["The conductivity is a mean over directions, for the perfect lattice as it is at 0 K, whether or not that survives to this temperature.", "The force constants were fitted to the forces in 108 randomly displaced supercells, with Born charges found by perturbation theory with r²SCAN.", "The strongest bonds set the cubic forces' share, which says little of a loosely held atom.", "The carriers' medians are weighted by the heat that each mode carries, and that of the free path needn't be the product of the other two. These medians follow whichever modes still carry the heat, so more scattering can raise them.", "Branches are counted from the lowest at each wavevector.", "The phonons' mesh has 3,969 wavevectors, and a listed mode's share of the heat is that of all its equivalent wavevectors together. The modes nearest Γ also stand for the longer waves that the mesh misses, so their shares, and those of the lowest frequencies, depend on the mesh.", "Tunnelling between branches is in the conductivity, and is left out of the shares of the heat and of the medians.", "The grains' walls are taken to scatter every phonon. The values by axis within one grain include tunnelling.", "Wavevectors q are in the reciprocal axes of the conventional cell.", "The remaining notes are on the crystal's structure and ground state.", "The gap in r²SCAN+rVV10 is typically 20 to 30% too narrow, by our tests."], "caution": "Some of these results are doubtful; see the notes after them.", "structure": {"cell": {"a": 4.44, "c": 23.639}, "sites": [["Rb", "3a", 0, 0, 0], ["La", "3b", 0, 0, 0.5], ["Se", "6c", 0, 0, 0.235]], "relaxed_in": "r²SCAN+rVV10", "starting_structure": "a measured one from the Crystallography Open Database"}, "values": {"conductivity_W_per_m_K": 3.1, "conductivity_by_axis_W_per_m_K": {"a": 3.7, "b": 3.7, "c": 1.9}, "isotopically_pure_conductivity_W_per_m_K": 3.2, "conductivity_in_100_nm_grains_W_per_m_K": 2.4, "conductivity_by_axis_within_one_100_nm_grain_W_per_m_K": {"a": 3.0, "b": 3.0, "c": 1.4}, "frequency_below_which_heat_is_carried_in_100_nm_grains_cm-1": {"50%": 59, "90%": 134}, "percent_of_heat_by_the_lowest_three_branches_in_100_nm_grains": 69, "lattice_thermal_diffusivity_mm2_per_s": 2.6, "isochoric_heat_capacity_MJ_per_m3_K": 1.2, "heat_carriers": {"median_free_path_nm": 17, "median_speed_km_per_s": 1.7, "median_lifetime_ps": 9.5, "percent_of_heat_capacity_that_carries_half_the_heat": 5.6}, "frequency_below_which_heat_is_carried_cm-1": {"50%": 53, "90%": 107}, "percent_of_heat_by_frequency_cm-1": {"0 to 20": 15, "20 to 40": 16, "40 to 60": 29, "60 to 80": 19, "80 to 100": 9, "100 to 120": 2, "120 to 140": 3, "140 to 160": 4, "over 160": 3}, "percent_of_heat_by_branch": {"1": 28, "2": 25, "3": 21, "4": 4, "5": 9, "6": 3, "7 to 12": 10}, "modes_that_carry_the_most_heat": [{"branch": 1, "at": "q = (0, 1/21, 1/3)", "equivalent_wavevectors": 6, "frequency_cm-1": 13, "speed_km_per_s": 2.1, "lifetime_ps": 190, "percent_of_heat": 2.2}, {"branch": 3, "at": "q = (1/21, 0, 0)", "equivalent_wavevectors": 6, "frequency_cm-1": 16, "speed_km_per_s": 4.0, "lifetime_ps": 48, "percent_of_heat": 2.0}, {"branch": 2, "at": "q = (1/21, 0, 1/3)", "equivalent_wavevectors": 6, "frequency_cm-1": 13, "speed_km_per_s": 2.1, "lifetime_ps": 150, "percent_of_heat": 1.8}, {"branch": 2, "at": "q = (1/21, 0, 0)", "equivalent_wavevectors": 6, "frequency_cm-1": 10, "speed_km_per_s": 2.4, "lifetime_ps": 110, "percent_of_heat": 1.6}, {"branch": 3, "at": "q = (0, 0, 1/3)", "equivalent_wavevectors": 2, "frequency_cm-1": 16, "speed_km_per_s": 3.4, "lifetime_ps": 84, "percent_of_heat": 1.1}, {"branch": 1, "at": "q = (1/21, 0, 1/3)", "equivalent_wavevectors": 6, "frequency_cm-1": 12, "speed_km_per_s": 1.8, "lifetime_ps": 120, "percent_of_heat": 1.0}, {"branch": 2, "at": "q = (2/21, 0, 1/3)", "equivalent_wavevectors": 6, "frequency_cm-1": 18, "speed_km_per_s": 1.9, "lifetime_ps": 130, "percent_of_heat": 0.9}, {"branch": 1, "at": "q = (1/21, 0, 0)", "equivalent_wavevectors": 6, "frequency_cm-1": 9, "speed_km_per_s": 2.2, "lifetime_ps": 62, "percent_of_heat": 0.8}], "heat_capacity_weighted_anharmonic_linewidth_percent_of_frequency": 1.3, "cubic_forces_at_classical_thermal_displacements_percent_of_harmonic": 22, "four_phonon_percent_of_heat_carrying_phonons_scattering": 11, "tunnelling_percent_of_conductivity": 2}, "ground_state": {"method": "r²SCAN+rVV10", "program": "dft", "energy_above_hull_meV_per_atom": 0, "magnetic_order": "none"}, "notes_on_the_results": {"notes": ["The conductivity would be 16% higher without four-phonon scattering, and 4% lower in the relaxation-time approximation.", "Our own correction for the longest sound waves, which phono3py's mesh samples poorly, gives 5% of the conductivity.", "By the fitted force constants, the lowest optical mode at Γ is 71 cm⁻¹, moving the atoms mostly perpendicular to c, with 75% of its kinetic energy on Rb and 20% on La; and the lowest mode of the waves that double the cell, at q = (0, 0, 3/2), is 35 cm⁻¹, moving the atoms mostly perpendicular to c, with 54% of its kinetic energy on La and 46% on Se. Under 40 cm⁻¹ the fit can be off by tens of cm⁻¹, and can hide a weak instability. A mode can be low because its atoms are heavy, so these shares needn't show which atom is held most loosely.", "A separate calculation of its harmonic spectrum, by frozen waves, found no imaginary mode at its own wavevectors."]}, "run_times": {"this_property": ["Drawing of randomly displaced supercells: 1 s on 4 vCPUs (AMD EPYC).", "r²SCAN+rVV10 single point, 58 runs: from 9 s (28 atoms, 8 k-points) to 36 s (32 atoms, 18 k-points) on 16 vCPUs (AMD EPYC), summing to 14 min.", "r²SCAN+rVV10 single point, 54 runs: from 9 s (16 atoms, 2×2×2 k-mesh) to 34 s (24 atoms, 2×2×2 k-mesh) on 4 vCPUs (AMD EPYC), summing to 20 min.", "r²SCAN DFPT permittivity and Born charges with their ground state (4 atoms, 108 k-points, further k-points of its own for the field's response): 20 s on 4 vCPUs (AMD EPYC).", "phono3py and FourPhonon, phonon Boltzmann transport with three-phonon scattering and randomly sampled four-phonon processes, after a fit of force constants to given forces (4 atoms, 3,969 three-phonon q-points): 3.1 min on 16 vCPUs (Intel Xeon).", "Together these used 5.8 vCPU-hours."]}}